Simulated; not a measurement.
{"formula": "Ag2PbTiF8", "space_group": "P2/m", "property": "orbital make-up of the electronic states", "method": {"name": "r²SCAN, with Löwdin's projections of the states", "program": "our DFT code", "known_error": "In our tests on 61 crystals, our DFT code and VASP agreed within 0.05 eV on a centre and 1 point on a share nine times in ten, but another choice of orbitals often changes a share by 10 to 60% of itself, and typically moves a centre by 0.1 eV, or by 0.3 for an early metal's d and 0.7 for a metal's p."}, "notes": ["Our DFT code projects the states on free atoms' orbitals, made orthogonal by Löwdin's method, and our own script averages over energy, so counts and shares are approximate.", "A shell's centre is the mean energy of the middle 80% of its filled states, over all its element's atoms, and its marks are the means around their 10% and 90% points. Its count includes its share of the bonds, so a formally empty shell has one too.", "What a shell has below the lowest energy that is counted, as in the 2s bands of N, O and F, is left out, so its count can be short.", "Energies are from the valence-band top, and states are counted down to −12 eV, or −17 for Pb 6s. A shell may have gaps between its marks, so its centre is a mean and needn't be a level. Weight in a distant band can pull a mark far out, and the centre too.", "The shares of the highest filled and the lowest empty state are means over any states that are degenerate with them. Those within 0.3 eV can differ, since a flatter band nearby can outweigh that state.", "The rest of the states lies in shells that aren't named, such as most elements' outer s, or in no orbital, as between the atoms. Most metals' empty p shells aren't projected on, so their neighbours' counts and shares take in part of that weight.", "These states are calculated without spin–orbit coupling, which would split Pb 6p.", "The remaining notes are on the crystal's structure and ground state.", "r²SCAN puts Cu's and Ag's filled d levels too high, so such a compound's gap is typically 1 to 2 eV too narrow, and can close."], "values": {"filled_shells": {"Ag 4d": {"electrons_per_atom": 9.9, "centre_eV": -0.99, "lower_mark_eV": -2.5, "upper_mark_eV": -0.3}, "Pb 6s": {"electrons_per_atom": 1.9, "centre_eV": -5.93, "lower_mark_eV": -7.7, "upper_mark_eV": -1.8}, "Pb 6p": {"electrons_per_atom": 0.6, "centre_eV": -4.5, "lower_mark_eV": -5.9, "upper_mark_eV": -2.7}, "Ti 3d": {"electrons_per_atom": 1.7, "centre_eV": -5.74, "lower_mark_eV": -6.3, "upper_mark_eV": -3.3}, "F 2p": {"electrons_per_atom": 5.6, "centre_eV": -4.34, "lower_mark_eV": -6.0, "upper_mark_eV": -2.7}}, "shares_within_0.3_eV_of_the_valence_band_top_percent": {"Ag 4d": 76, "F 2p": 22, "Ti 3d": 1, "the rest": 1}, "shares_within_0.3_eV_of_the_conduction_band_bottom_percent": {"Ti 3d": 81, "F 2p": 12, "Pb 6p": 2, "the rest": 4}, "shares_of_the_highest_filled_state_percent": {"Ag 4d": 75, "F 2p": 25}, "shares_of_the_lowest_empty_state_percent": {"Ti 3d": 82, "F 2p": 9, "Pb 6p": 4, "the rest": 5}}, "structure": {"cell": {"a": 4.399, "b": 7.411, "c": 5.56, "beta": 96.06}, "sites": [["Ag", "2i", 0, 0.254, 0], ["Pb", "1g", 0.5, 0, 0.5], ["Ti", "1h", 0.5, 0.5, 0.5], ["F", "2m", 0.0014, 0, 0.2576], ["F", "2n", 0.1403, 0.5, 0.292], ["F", "4o", 0.376, 0.3108, 0.6964]], "relaxed_in": "r²SCAN", "starting_structure": "a calculated one from the Alexandria database"}, "ground_state": {"method": "r²SCAN", "program": "our DFT code", "energy_above_hull_meV_per_atom": 53, "magnetic_order": "none"}, "run_times": {"this_property": ["Our DFT code, r²SCAN single point with density of states (12 atoms, 120 k-points, 1,040-point k-mesh for the density of states): 20 s on 16 vCPUs (Intel Xeon)."]}}